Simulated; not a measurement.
{"material": "amorphous Hf₅₁Nb₃₁Y₁₈ oxide", "nominal_atomic_percent": {"Hf": 16.64, "Nb": 10.11, "O": 67.37, "Y": 5.87}, "how_its_cells_were_made": "The learned potential PET-MAD-S 1.6 cooled 6 melts of about 100 atoms (starting temperature 4200 to 4500 K) at 92 to 99 K/ps, with its pressure corrected to DFT's, to 45% of their starting temperature, and then to 300 K in a few ps. VASP, in r²SCAN+rVV10 without spin, then relaxed each glass's atoms and volume at 0 K. Springs kept the hot anions from pairing. So fast a quench leaves more disorder than a real glass has, and the composition may really crystallise or unmix.", "cell": "Number 6 of 6. One cell's values scatter about the glass's.", "atoms_in_the_cell": {"Hf": 17, "Nb": 11, "O": 69, "Y": 5}, "structure": {"method": "A learned potential's quench, last relaxed in r²SCAN+rVV10 by our DFT code.", "cubic_cell_side_angstrom": 10.769, "positions_angstrom": {"Hf": [[0.68, 5.33, 4.61], [8.18, 6.14, 2.84], [4.4, 6.92, 8.92], [1.16, 8.55, 8.87], [7.67, 6.94, 10.72], [9.5, 0.35, 1.8], [8.42, 3.3, 10.5], [0.74, 3.54, 1.98], [2.52, 6.71, 1.39], [8.87, 8.3, 7.47], [8.82, 3.32, 4.92], [2.96, 9.58, 3.27], [9.56, 5.0, 7.7], [6.45, 1.54, 2.38], [6.86, 6.03, 5.91], [6.33, 8.98, 3.1], [2.16, 3.94, 9.59]], "Nb": [[3.94, 1.17, 8.46], [4.03, 4.4, 6.71], [2.67, 7.66, 6.23], [7.35, 10.31, 9.76], [1.0, 1.23, 4.57], [5.45, 4.54, 0.38], [4.2, 9.6, 0.17], [4.62, 1.32, 4.91], [1.82, 0.91, 0.18], [10.59, 6.0, 10.43], [10.6, 8.49, 4.08]], "O": [[9.23, 3.15, 8.65], [2.9, 0.66, 4.21], [7.72, 4.87, 4.29], [2.41, 6.97, 8.26], [5.3, 5.42, 7.66], [7.76, 4.25, 6.71], [0.91, 7.24, 5.34], [2.12, 1.92, 9.02], [4.25, 5.51, 1.77], [9.95, 1.1, 4.0], [8.78, 1.81, 6.42], [1.11, 9.94, 4.26], [0.6, 1.39, 1.91], [4.65, 2.81, 7.94], [5.89, 6.37, 10.23], [3.62, 8.48, 4.79], [0.41, 4.72, 9.0], [9.97, 9.28, 2.55], [10.12, 4.0, 0.6], [5.11, 8.93, 9.3], [5.4, 2.89, 1.17], [3.51, 7.71, 10.7], [6.02, 10.34, 0.51], [8.95, 6.49, 6.47], [9.44, 6.55, 1.06], [5.14, 0.13, 3.26], [0.81, 1.33, 6.33], [5.75, 0.56, 8.68], [6.12, 1.18, 6.01], [1.59, 2.97, 3.93], [5.11, 2.59, 3.6], [8.11, 1.26, 9.45], [1.86, 9.08, 6.97], [3.7, 2.86, 5.56], [8.68, 5.45, 9.65], [10.48, 4.25, 6.02], [7.25, 5.02, 1.24], [2.23, 2.79, 0.63], [7.94, 8.4, 9.42], [4.49, 8.75, 2.03], [6.93, 7.68, 7.09], [9.42, 9.06, 5.44], [6.58, 3.66, 9.76], [8.23, 1.94, 1.29], [5.15, 5.09, 5.16], [9.99, 6.65, 3.68], [1.8, 7.96, 2.74], [7.57, 2.12, 3.93], [0.95, 7.55, 10.75], [1.5, 5.19, 0.45], [2.68, 5.49, 5.45], [1.77, 5.2, 2.86], [10.08, 4.06, 3.4], [2.48, 4.3, 7.66], [7.68, 10.53, 2.81], [10.36, 9.63, 8.22], [4.42, 7.71, 7.04], [3.92, 0.79, 10.45], [0.1, 0.74, 10.3], [8.66, 10.16, 0.28], [7.8, 10.15, 7.61], [6.42, 9.53, 5.0], [6.96, 7.2, 4.11], [2.37, 9.97, 9.66], [3.9, 4.89, 9.94], [7.28, 7.76, 1.73], [2.58, 10.33, 1.38], [3.82, 0.27, 6.84], [10.29, 7.05, 8.65]], "Y": [[7.01, 2.4, 7.8], [5.68, 9.53, 7.0], [3.77, 4.35, 3.64], [8.09, 0.18, 5.14], [10.19, 1.1, 8.1]]}}, "density": {"method": "The volume that VASP's r²SCAN+rVV10 gave after the learned potential's quench.", "known_error": "It was 4% from the measured density (root mean square) in 45 oxide glasses and dense films.", "g_per_cm3": 7.45}, "thermal_conductivity": {"method": "Calculated by the harmonic theory of Allen and Feldman, in r²SCAN+rVV10 without spin, by our plane-wave PAW DFT code. That relaxed the cell's atoms again at its volume, to 0.003 eV/Å, and found its force constants by perturbation theory, at 500 eV and Γ. They were interpolated to 4×4×4 wavevectors, with the long-ranged forces of the Born charges. A mode's diffusivity sums its couplings to the others by the heat flux, and we gave that sum's delta function a Gaussian's standard deviation of 1.1 meV, which is four spacings of the lower half of the modes. The modes have Bose–Einstein statistics, and the structure is frozen at every temperature. Anharmonicity, the long free paths of sound waves, any electrons' heat and a film's interfaces are left out.", "known_error": "It usually reads low, and it failed its check on films. For about 55 bulk oxide glasses at room temperature, it gave a median 0.8 of the measured value, and 0.65 to 1.1 for eight in ten. About a quarter of those were measured as diffusivities, which we multiplied by our own heat capacities. For 19 oxide and nitride films the median was 0.8 too, but that range was 0.5 to 1.6, and it predicted the changes between one laboratory's films no better than assuming none. In–Zn and In–Ga–Zn oxides read 0.45 to 0.75, and no oxide of Hf or Zr could be checked. Other temperatures are nearly unchecked, and the cold values can be much lower still, as Si₃N₄'s was at 100 K.", "cautions": ["Some of these results are doubtful; see the notes after them."], "at_300_k_w_per_m_k": 0.902, "along_x_y_and_z_at_300_k_w_per_m_k": [0.913, 0.853, 0.939], "by_temperature_w_per_m_k": {"100 K": 0.436, "150 K": 0.608, "200 K": 0.738, "250 K": 0.833, "300 K": 0.902, "400 K": 0.988, "500 K": 1.04, "600 K": 1.07}, "notes_on_the_results": {"cautions": ["In this cell, some interpolated modes away from Γ are imaginary, and are left out."]}}, "dielectric_response": {"method": "Perturbation theory in r²SCAN+rVV10 by our DFT code, on a shifted 2×2×2 mesh, with the ions' part from the harmonic modes at Γ. One soft mode can dominate that part in a cell.", "known_error": "These weren't themselves checked against measurements. In 356 oxide cells both constants were a median 2% above those of a method in VASP, whose static constant erred by about 25% against measured oxides. That one was 1.6 to 1.8 times too high for five of nine films with much La or Zr, and only 0.4 to 0.6 of the four highest measured constants, those of Nb₂O₅, SrTa₂O₆, LaLuO₃ and a bismuth borate.", "electronic_dielectric_constant": 4.72, "static_dielectric_constant": 23.4, "mean_born_charges_e": {"Hf": 5.22, "Nb": 5.84, "O": -2.51, "Y": 4.06}}, "run_times": ["r²SCAN+rVV10 relaxation, perturbation theory with a field and Allen–Feldman sums in our DFT code (102 atoms): 774 s on 16 vCPUs (AMD EPYC)."]}